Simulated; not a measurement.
{"subject": "AlSb with Mg on 6.25% of the Al sites (1.1×10²¹ cm⁻³)", "series": ["Dopants on 6.25% of the Al sites of AlSb (1.1×10²¹ cm⁻³)", "Mg on Al in AlSb"], "host": {"name": "AlSb", "space_group": "F-43m", "conventional_vectors_ang": {"a": [6.158, 0.0, 0.0], "b": [0.0, 0.0, 6.158], "c": [0.0, -6.158, 0.0]}, "about": "Its lattice was relaxed beforehand in our DFT code, with r²SCAN+rVV10.", "conduction_edge_at": "0.88 of the way from Γ to X", "valence_edge_at": "Γ"}, "cell": {"about": "One neutral dopant in a periodic cell with the undoped lattice, so the dopants form an ordered array, all of them substitutional, with no pairs, clusters or compensating defects. It doesn't show whether so much can be dissolved, or how much of it would be active in a real sample. In particular, one neutral dopant can't form a negative DX centre by taking another's electron.", "formula": "Al15Sb16Mg", "nearest_dopants_apart_ang": 10.7, "vectors_ang": [[-6.158, 6.158, 6.158], [6.158, -6.158, 6.158], [6.158, 6.158, -6.158]]}, "structure": {"method": "r²SCAN in VASP 6.6.1 (our patched build), on a k-mesh of 3×3×3, through Γ, with our own optimiser. PBEsol first relaxed 6 starts with no symmetry in a cell of 64 atoms: the dopant on its site, with its neighbours moved out or in, with a bond broken in either of two ways, and shaken. r²SCAN then relaxed the lowest few there, each with the symmetry that it nearly had, and the best once more with no symmetry and a bond stretched. The lowest, and up to three others that might be lower at this concentration, were then relaxed in this cell. A form with less symmetry is taken only if it's lower by about 0.03 eV. In r²SCAN, a dopant whose valence differs from the replaced atom's began with a moment, and unless one is given lost it, or was lower without it. A hybrid's own relaxation, which wasn't run, might trap a carrier that this leaves free.", "site": "Al site, beside 4 Sb", "point_group": "-43m", "keeps_the_site's_symmetry": true, "dopant's_move_ang": 0.0, "bonds_ang": ["Sb 2.749", "Sb 2.749", "Sb 2.749", "Sb 2.749"], "the_replaced_atom's_bonds_ang": ["Sb 2.667", "Sb 2.667", "Sb 2.667", "Sb 2.667"], "atoms_near_the_dopant_ang": ["Mg 0.000 0.000 0.000", "Sb 1.587 -1.587 -1.587", "Sb -1.587 -1.587 1.587", "Sb -1.587 1.587 -1.587", "Sb 1.587 1.587 1.587"]}, "lattice_strain": {"method": "r²SCAN in VASP 6.6.1 (our patched build): the doped cell's stress, less the undoped cell's and corrected for the plane waves' cutoff and the forces left on its atoms, over the host's stiffness. This is the strain that would free the cell, to first order, averaged over the dopant's orientations. It includes the free carriers' own effect. The bands below are at the undoped lattice, and the gap's further change is the undoped host's under this strain, in r²SCAN.", "known_error": "Against measured lattices, for 17 dopants in Si, Ge, diamond, GaAs, GaSb and two oxides, the median error in the strain over the dopants' density was 0.25 Å³, or 9%, with every sign right, which passed our check. In those oxides, Nb's in SrTiO₃ was 1% too large, and Sn's in In₂O₃ 37% too small. It has no layered host.", "mean_linear_strain_percent": 0.247, "linear_strain_over_the_dopants'_density_ang3": 2.31, "gap's_further_change_eV": 0.01}, "bands": {"method": "Each method is a self-consistent run in VASP 6.6.1 (our patched build) on the structure above, with a Gaussian smearing of 0.08 eV and no spin–orbit coupling. Our own script unfolds its orbitals by projecting them on the host's Bloch states. A doped cell's band edge is where most of the weight of the host's edge state has gone, so the dopant's own states may lie in the gap beyond it. Where the dopant splits degenerate states, an edge or valley is the mean of those that fold onto one k-point of the cell. Changes are from the same cell with no dopant, and an edge's own shift is against the mean potential at the cores of the host's atoms beyond the dopant's neighbours. A share on an atom is that of the weight within all the atoms' spheres. Carriers count as free where over half of their orbital (or 35%, if that gives a whole number of them) lies on the host's few states nearest the edge, or nearly all on its nearest dozen, and the edge itself holds some. Two filled orbitals that share one such state evenly count as one. The plane waves reach 330 eV, with the PAW files Al_GW, Mg_GW and Sb_GW. The undoped host's Fermi surface for that many carriers comes from fine k-meshes of its primitive cell, in the same method, at 0 K, and gives the rigid bands' values. The unfolded band's shift and slope at 4 pairs of k-points then give the values with the dopant, and those with the same carriers in a uniform background in its place. Those points lie away from the array's Bragg planes, on HSE06's surface for the nearest of 0.5, 1, 2 or 3 carriers in the cell. An ordered array also slows an orbital just by mixing in the host's states that it folds nearby, as a random alloy wouldn't. So the slope is divided by that which the same mixture of up to 14 of the nearest would have in the rigid bands. The Fermi level and the edges keep the array's repulsion between those states, except among nearly level ones, whose mean is taken. The optical mass is ne²/ε₀ωp², with ωp unscreened, so a measured plasma edge lies lower by about √ε∞. It has no enhancement by phonons. None of these functionals has the carriers' dynamical screening, which narrows a real doped crystal's gap, and only the hybrid has part of their exchange. The array folds host states near the valence edge onto each other, and the dopant's self-consistent potential mixes them. The scattering potential is the root-mean-square matrix element between those that first become nearly level, about 0.22 eV from the edge and 0.72 Å⁻¹ apart, times the cell's volume. Where a second band is nearly level at the same wavevector, the mean includes the element with it too, which may be zero by symmetry. In the Born approximation the rate of scattering between them goes as its square. It isn't a mobility, and says nothing of scattering between other states. It's left out where the dopant mixes them strongly with further levels.", "known_error": "The masses missed our check against measured plasma energies: for 10 pairs of host and dopant, HSE06's median error was 32%, and the meta-GGAs' 19 to 34%. In HSE06, Mo in In₂O₃ got no mass, and counts as a miss. P in Ge was within 1%, Sn in In₂O₃ about 10% too light, C in GaAs 45% too heavy, and Nb in SrTiO₃ 65% too light. Two labs' masses for Al in ZnO themselves differ by a factor of 1.8. The rise of the absorption edge, or of the Fermi level over the valence edge, missed our check: for 10 donors in oxides and GaN, HSE06's was always above the measured one, by a median of 0.24 eV, or 82%, and the meta-GGAs' by 0.23 to 0.29 eV. It had the right order in 39 of the 41 pairs of one lab's samples that differ by over 0.05 eV. The gap's narrowing by carriers missed our check: for Si in β-Ga₂O₃ and Zn in GaAs, HSE06 gave only about 12% of that inferred from measurements, and the meta-GGAs about 5%. In our tests on F in ZnO and Al in Si, a cutoff of 620 eV with finer grids moved the meta-GGAs' change of gap, Fermi level and mass by at most 1%. For Al in 54 atoms of Si, a finer k-mesh moved HSE06's by 3%, 1% and under 1%. The array's shape matters. For 147 dopants in two shapes of cell, scaled to one concentration, r²SCAN's change of gap differed by a median of 0.012 eV (28% of it), and for one in ten by over 0.04 eV, or more than its own size. Between two shapes of cell, for 120 donors and acceptors in r²SCAN, the dopant's effect on the Fermi level differed by a median of 0.006 eV (2% of its depth), and for one in ten by over 0.04 eV (9%). Its effect on the mass differed by under 4% of the mass for nine in ten.", "HSE06, a screened hybrid": {"k_mesh": "2×2×2, shifted off Γ", "spin": "It was run without spin.", "outcome": "Each dopant gives 1 free hole to the host's valence band, or 1.1×10²¹ cm⁻³.", "undoped_gap_eV": 1.738, "gap_change_eV": -0.036, "conduction_edge": {"shift_eV": 0.07, "weight_kept_percent": 98, "on_the_dopant_percent": 0.8}, "valence_edge": {"shift_eV": 0.106, "weight_kept_percent": 96, "on_the_dopant_percent": 0.7}, "next_valleys": [{"band": "conduction", "at": "L", "from_the_edge_when_undoped_eV": 0.191, "change_eV": 0.063}, {"band": "conduction", "at": "Γ", "from_the_edge_when_undoped_eV": 0.524, "change_eV": 0.1}], "free_holes": {"with_the_dopant": {"fermi_level_below_the_valence_edge_eV": 0.248, "fermi_level_below_the_conduction_edge_eV": 1.95, "optical_mass_in_electron_masses": 0.451, "unscreened_plasma_energy_eV": 1.81}, "undoped_in_a_uniform_background": {"gap_change_eV": 0.01, "fermi_level_below_the_valence_edge_eV": 0.28, "optical_mass_in_electron_masses": 0.431, "unscreened_plasma_energy_eV": 1.85}, "undoped_with_rigid_bands": {"fermi_level_below_the_valence_edge_eV": 0.277, "optical_mass_in_electron_masses": 0.431, "unscreened_plasma_energy_eV": 1.85, "states_at_the_fermi_level_per_eV_cm3": 6.1e+21}}, "band_at_the_fermi_surface": {"slope_over_the_undoped_band's": 0.96, "at_each_pair_of_k_points": [0.96, 0.96, 0.96, 0.95], "with_only_the_seven_nearest_put_down_to_the_array": 0.95, "with_the_array's_own_slowing": 0.9, "weight_kept_percent": 84, "on_the_dopant_percent": 1.0, "mostly_in_its_shell": "p", "on_the_replaced_atom_when_undoped_percent": 0.9}, "scattering_potential_for_holes_eV_ang3": 81.0}, "r²SCAN, a meta-GGA": {"k_mesh": "6×6×6, shifted off Γ", "spin": "It was started with a moment, and lost it.", "outcome": "Each dopant gives 1 free hole to the host's valence band, or 1.1×10²¹ cm⁻³.", "undoped_gap_eV": 1.469, "gap_change_eV": -0.014, "conduction_edge": {"shift_eV": 0.087, "weight_kept_percent": 97, "on_the_dopant_percent": 0.7}, "valence_edge": {"shift_eV": 0.1, "weight_kept_percent": 96, "on_the_dopant_percent": 0.7}, "next_valleys": [{"band": "conduction", "at": "L", "from_the_edge_when_undoped_eV": 0.229, "change_eV": 0.059}, {"band": "conduction", "at": "Γ", "from_the_edge_when_undoped_eV": 0.626, "change_eV": 0.066}], "free_holes": {"with_the_dopant": {"fermi_level_below_the_valence_edge_eV": 0.239, "fermi_level_below_the_conduction_edge_eV": 1.694, "optical_mass_in_electron_masses": 0.464, "unscreened_plasma_energy_eV": 1.78}, "undoped_in_a_uniform_background": {"gap_change_eV": 0.034, "fermi_level_below_the_valence_edge_eV": 0.271, "optical_mass_in_electron_masses": 0.44, "unscreened_plasma_energy_eV": 1.83}, "undoped_with_rigid_bands": {"fermi_level_below_the_valence_edge_eV": 0.272, "optical_mass_in_electron_masses": 0.437, "unscreened_plasma_energy_eV": 1.84, "states_at_the_fermi_level_per_eV_cm3": 6.2e+21}, "rigid_bands'_change_with_spin_orbit_coupling": {"fermi_level's_depth_eV": 0.159, "optical_mass_percent": 29}}, "band_at_the_fermi_surface": {"slope_over_the_undoped_band's": 0.94, "at_each_pair_of_k_points": [0.94, 0.94, 0.94, 0.94], "with_only_the_seven_nearest_put_down_to_the_array": 0.93, "with_the_array's_own_slowing": 0.88, "weight_kept_percent": 82, "on_the_dopant_percent": 1.0, "mostly_in_its_shell": "p", "on_the_replaced_atom_when_undoped_percent": 0.9}, "scattering_potential_for_holes_eV_ang3": 79.0}, "TASK, a meta-GGA made for band gaps": {"k_mesh": "6×6×6, shifted off Γ", "spin": "It was started with a moment, and lost it.", "outcome": "Each dopant gives 1 free hole to the host's valence band, or 1.1×10²¹ cm⁻³.", "undoped_gap_eV": 2.083, "gap_change_eV": -0.016, "conduction_edge": {"shift_eV": 0.088, "weight_kept_percent": 97, "on_the_dopant_percent": 0.5}, "valence_edge": {"shift_eV": 0.104, "weight_kept_percent": 96, "on_the_dopant_percent": 0.6}, "next_valleys": [{"band": "conduction", "at": "L", "from_the_edge_when_undoped_eV": 0.373, "change_eV": null}, {"band": "conduction", "at": "Γ", "from_the_edge_when_undoped_eV": 0.956, "change_eV": 0.025}], "free_holes": {"with_the_dopant": {"fermi_level_below_the_valence_edge_eV": 0.247, "fermi_level_below_the_conduction_edge_eV": 2.313, "optical_mass_in_electron_masses": 0.46, "unscreened_plasma_energy_eV": 1.79}, "undoped_in_a_uniform_background": {"gap_change_eV": 0.039, "fermi_level_below_the_valence_edge_eV": 0.283, "optical_mass_in_electron_masses": 0.432, "unscreened_plasma_energy_eV": 1.85}, "undoped_with_rigid_bands": {"fermi_level_below_the_valence_edge_eV": 0.283, "optical_mass_in_electron_masses": 0.43, "unscreened_plasma_energy_eV": 1.85, "states_at_the_fermi_level_per_eV_cm3": 5.9e+21}}, "band_at_the_fermi_surface": {"slope_over_the_undoped_band's": 0.93, "at_each_pair_of_k_points": [0.94, 0.94, 0.93, 0.93], "with_only_the_seven_nearest_put_down_to_the_array": 0.92, "with_the_array's_own_slowing": 0.88, "weight_kept_percent": 83, "on_the_dopant_percent": 0.9, "mostly_in_its_shell": "p", "on_the_replaced_atom_when_undoped_percent": 0.8}, "scattering_potential_for_holes_eV_ang3": 83.0}, "LAK, a meta-GGA made for gaps and bonding": {"k_mesh": "6×6×6, shifted off Γ", "spin": "It was started with a moment, and lost it.", "outcome": "Each dopant gives 1 free hole to the host's valence band, or 1.1×10²¹ cm⁻³.", "undoped_gap_eV": 1.645, "gap_change_eV": -0.022, "conduction_edge": {"shift_eV": 0.089, "weight_kept_percent": 98, "on_the_dopant_percent": 0.7}, "valence_edge": {"shift_eV": 0.111, "weight_kept_percent": 95, "on_the_dopant_percent": 0.8}, "next_valleys": [{"band": "conduction", "at": "L", "from_the_edge_when_undoped_eV": 0.216, "change_eV": 0.057}, {"band": "conduction", "at": "Γ", "from_the_edge_when_undoped_eV": 0.706, "change_eV": 0.043}], "free_holes": {"with_the_dopant": {"fermi_level_below_the_valence_edge_eV": 0.246, "fermi_level_below_the_conduction_edge_eV": 1.869, "optical_mass_in_electron_masses": 0.468, "unscreened_plasma_energy_eV": 1.78}, "undoped_in_a_uniform_background": {"gap_change_eV": 0.028, "fermi_level_below_the_valence_edge_eV": 0.28, "optical_mass_in_electron_masses": 0.443, "unscreened_plasma_energy_eV": 1.83}, "undoped_with_rigid_bands": {"fermi_level_below_the_valence_edge_eV": 0.281, "optical_mass_in_electron_masses": 0.44, "unscreened_plasma_energy_eV": 1.83, "states_at_the_fermi_level_per_eV_cm3": 6.1e+21}}, "band_at_the_fermi_surface": {"slope_over_the_undoped_band's": 0.94, "at_each_pair_of_k_points": [0.94, 0.94, 0.94, 0.94], "with_only_the_seven_nearest_put_down_to_the_array": 0.93, "with_the_array's_own_slowing": 0.88, "weight_kept_percent": 82, "on_the_dopant_percent": 1.2, "mostly_in_its_shell": "p", "on_the_replaced_atom_when_undoped_percent": 1.0}, "scattering_potential_for_holes_eV_ang3": 85.0}, "agreement": "The methods agree on the number of free carriers. At the undoped lattice the gap narrows in HSE06, r²SCAN, TASK and LAK. Against the rigid bands', the optical mass changes by no more than 8% in HSE06, r²SCAN, TASK and LAK."}, "run_times": ["PBEsol relaxation of a doped cell in VASP, 6 runs (64 atoms): 219 to 484 s each on 8 vCPUs (AMD EPYC, Intel Xeon).", "r²SCAN relaxation of a doped cell in VASP (64 atoms): 525 s on 16 vCPUs (Intel Xeon).", "r²SCAN relaxation of a doped cell in VASP (64 atoms): 1,039 s on 32 vCPUs (Intel Xeon).", "r²SCAN relaxation of a doped cell in VASP, 2 runs (32 atoms): 226 to 306 s each on 8 vCPUs (AMD EPYC).", "r²SCAN bands of the doped cell in VASP, 2 runs (32 atoms): 365 to 543 s each on 16 vCPUs (AMD EPYC).", "r²SCAN stress of the doped cell in VASP (32 atoms): 656 s on 16 vCPUs (Intel Xeon).", "r²SCAN stress of the undoped cell in VASP (32 atoms): 611 s on 8 vCPUs (AMD EPYC).", "r²SCAN bands of the undoped cell in VASP (32 atoms): 302 s on 16 vCPUs (AMD EPYC).", "r²SCAN bands of the undoped cell with carriers in a uniform background in VASP (32 atoms): 329 s on 16 vCPUs (AMD EPYC).", "TASK bands of the doped cell in VASP (32 atoms): 650 s on 16 vCPUs (Intel Xeon).", "TASK bands of the undoped cell in VASP (32 atoms): 342 s on 16 vCPUs (AMD EPYC).", "TASK bands of the undoped cell with carriers in a uniform background in VASP (32 atoms): 441 s on 16 vCPUs (Intel Xeon).", "LAK bands of the doped cell in VASP (32 atoms): 743 s on 16 vCPUs (Intel Xeon).", "LAK bands of the undoped cell in VASP (32 atoms): 351 s on 16 vCPUs (AMD EPYC).", "LAK bands of the undoped cell with carriers in a uniform background in VASP (32 atoms): 419 s on 16 vCPUs (AMD EPYC).", "HSE06 bands of the doped cell in VASP (32 atoms): 976 s on 16 vCPUs (AMD EPYC).", "HSE06 bands of the undoped cell in VASP (32 atoms): 837 s on 16 vCPUs (AMD EPYC).", "HSE06 bands of the undoped cell with carriers in a uniform background in VASP (32 atoms): 1,034 s on 16 vCPUs (Intel Xeon)."]}